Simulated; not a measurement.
{"formula": "ZrB12", "space_group": "Fm-3m", "property": "relaxed structure and ground state", "method": {"name": "optB86b-vdW", "program": "VASP 6.6.1", "in_general": "The crystal is relaxed with density functional theory in VASP, a plane-wave PAW code, using optB86b-vdW, a nonlocal van der Waals functional, with spin. DFT starts from a learned potential's guess (PET-MAD or PET-OMat) where that lies near the starting structure, and from the starting structure too where the guess goes far. A few collinear magnetic orders are tried wherever a moment survives, and the relaxation keeps the starting symmetry unless such an order lowers it. All this is at 0 K, for perfectly ordered crystals, without zero-point energy, spin–orbit coupling or a Hubbard U. VASP gives the energies, forces and stresses, and our own optimiser moves the atoms and the cell, with the stress corrected for the finite cutoff."}, "values": {"volume_Å3_per_atom": 7.8, "density_g_per_cm3": 3.62, "formation_energy_eV_per_atom": -0.237, "band_gap_eV": 0.0, "magnetic_order": "none"}, "structure": {"cell": {"a": 7.401}, "sites": [["Zr", "4a", 0, 0, 0], ["B", "48i", 0.5, 0.1697, 0.1697]], "relaxed_in": "optB86b-vdW", "starting_structure": "a measured one from the Crystallography Open Database", "before_relaxation": {"space_group": "Fm-3m", "cell": {"a": 7.408}, "sites": [["Zr", "4a", 0, 0, 0], ["B", "48i", 0.5, 0.1698, 0.1698]]}}, "measured": ["Measured at 293 K: a = 7.408 Å (Zeitschrift für Kristallographie - New Crystal Structures 217, 301, 2002; COD 8100741). The relaxed volume is 0.3% smaller. In the measured cell, the relaxed fractional coordinates put every atom within 0.01 Å of its measured place."], "notes_on_the_results": {"notes": ["Relaxed ZrB₁₂: space group Fm-3m, 13 atoms in the primitive cell, 7.80 Å³ per atom, 3.62 g/cm³", "Neighbours: Zr has 24 B at 2.75 Å. B has 5 B (1 at 1.68 and 4 at 1.78 Å) and 2 Zr at 2.75 Å.", "Formation energy: −0.237 eV per atom, from hcp Zr (space group P6_3/mmc) and α-rhombohedral B (space group R-3m).", "Magnetism: no moments survive from a start with parallel spins.", "Band gap (optB86b-vdW): none, so it is a metal. The density of states at the Fermi level, averaged over about 0.1 eV, is 0.10 per eV per atom."]}, "run_times": {"this_calculation": ["VASP, optB86b-vdW single point, 2 runs (13 atoms): 25 s (4×4×4 k-mesh, spin-polarised, light settings) and 41 s (432 k-points) on 16 vCPUs.", "The learned potential PET-OMat, finite-difference Hessian to precondition DFT's relaxation (13 atoms): 10 s on 4 vCPUs (AMD EPYC).", "VASP, optB86b-vdW relaxation (13 atoms, 6×6×6 k-mesh, 3 steps): 77 s on 16 vCPUs (Intel Xeon).", "VASP, optB86b-vdW single point with band energies (13 atoms, 432 k-points, bands at 45 k-points): 52 s on 16 vCPUs (Intel Xeon).", "Together these used 53 vCPU-minutes."]}}